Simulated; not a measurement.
{"formula": "OsGe2", "space_group": "C2/m", "property": "an error bar on a formation energy", "method": {"name": "BEEF-vdW's ensemble, starting from the crystal as relaxed in r²SCAN", "program": "VASP 6.6.1", "settings": {"compare": "elements"}, "run_in": "BEEF-vdW", "as_run": ["Energies in BEEF-vdW, by VASP. Each spread is one standard deviation over its ensemble of functionals, with the structures and densities held.", "The crystal was relaxed again in BEEF-vdW, without spin, as its ground state had no moments, and its volume grew by 3.3%."], "by_quantity": ["formation energy: BEEF-vdW, with its ensemble's spread"], "in_general": "The crystal, its elements and competing phases are relaxed in BEEF-vdW, which has an ensemble of variants (Wellendorff et al., 2012). All variants are GGAs with the same dispersion, so their spread misses shared errors. Of our 124 nonmagnetic compounds, 65% had a measured enthalpy within one spread. BEEF-vdW's formation enthalpies averaged 0.18 eV per atom too shallow for insulators, 0.12 for carbides, nitrides and borides, and about right for intermetallics. VASP gives the energies, their parts, forces and stresses, and ASE makes the ensemble's members from the parts. Our own scripts step the structures to their minima, take differences between phases, and work out the members' spread and shares."}, "notes": ["Energies in BEEF-vdW, by VASP. Each spread is one standard deviation over its ensemble of functionals, with the structures and densities held.", "It wasn't set against any competing phase."], "structure": {"cell": {"a": 8.995, "b": 3.112, "c": 7.711, "beta": 119.2}, "sites": [["Os", "4i", 0.1545, 0, 0.2012], ["Ge", "4i", 0.144, 0, 0.5321], ["Ge", "4i", 0.3987, 0, 0.1085]], "relaxed_in": "r²SCAN", "starting_structure": "a calculated one from the Materials Project"}, "values": {"formation_energy_in_BEEF-vdW_in_eV_per_atom": -0.02, "spread_of_the_formation_energy_over_BEEF-vdW's_ensemble_in_eV_per_atom": 0.108}, "notes_on_the_results": {"notes": ["The crystal was relaxed again in BEEF-vdW, without spin, as its ground state had no moments, and its volume grew by 3.3%.", "Formation energy: −0.020 eV per atom, with a spread of 0.108, from hcp Os (space group P6_3/mmc) and Ge (space group Fd-3m)."], "on_the_method": {"uncertainty_of_the_calculation": {"formation energy": "0.11 eV per atom"}}}, "run_times": {"this_calculation": ["VASP, BEEF-vdW single point, 2 runs (6 atoms): 26 s (48 k-points, light settings) and 93 s (525 k-points) on 16 vCPUs.", "The learned potential PET-OMat, finite-difference Hessian to precondition DFT's relaxation, 2 runs (6 atoms): 9 s each on 4 vCPUs (AMD EPYC).", "VASP, BEEF-vdW relaxation, 2 runs (6 atoms): 2.3 min (108 k-points, 4 steps) and 3.7 min (200 k-points, 3 steps) on 16 vCPUs (AMD EPYC).", "VASP, BEEF-vdW single point with its error ensemble, 3 runs: from 20 s (2 atoms, 13×13×13 k-mesh) to 96 s (6 atoms, 525 k-points) on 16 vCPUs, summing to 2.4 min.", "Together these used 2.8 vCPU-hours."]}}